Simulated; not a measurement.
{"formula": "LiCoO2", "space_group": "R-3m", "property": "band gap under pressure", "method": {"name": "r²SCAN+U (U = 2.3 eV on Co), from cells of slightly less and more volume with the shape and atoms relaxed, at 0 K", "program": "our DFT code", "known_error": "In our tests of r²SCAN on nine mostly stiff crystals without moments, the gap's dE/d ln V was on average 1.0 eV from the measured one and its dE/dP 7 meV per GPa, though a soft crystal's error per GPa can be many times that."}, "notes": ["The remaining notes are on the crystal's structure and ground state.", "In a compound of low-spin Fe, Co or Ni without moments, the gap in r²SCAN+U can be too wide as well as too narrow."], "caution": "Some of these results are doubtful; see the notes after them.", "structure": {"cell": {"a": 2.807, "c": 14.002}, "sites": [["Li", "3a", 0, 0, 0], ["Co", "3b", 0, 0, 0.5], ["O", "6c", 0, 0, 0.2398]], "relaxed_in": "r²SCAN+U (U = 2.3 eV on Co)", "starting_structure": "a measured one from the Crystallography Open Database"}, "values": {"gap_slope_with_pressure_meV_per_GPa": 7.2, "gap_slope_with_log_volume_eV": -1.14, "least_direct_gap_slope_with_log_volume_eV": -0.85, "hydrostatic_bulk_modulus_GPa": 158}, "measured": ["The measured bulk modulus is 149 GPa (quoted by Garg et al., Crystals, 2019).", "Crystals usually soften as they warm, so a modulus that is measured at room temperature tends to lie below the true one at 0 K.", "Measured: bulk modulus 141 GPa (layered rhombohedral (O3), powder, 300 K, high-pressure synchrotron XRD).", "Measured: bulk modulus 149.2 GPa."], "ground_state": {"method": "r²SCAN+U", "program": "our DFT code", "energy_above_hull_meV_per_atom": 0, "band_gap_eV": 2.86, "magnetic_order": "none"}, "repeats": [{"of": "a calculation under pressure", "report": ["This is VASP's calculation of the response to pressure, in r²SCAN+U, after the crystal was relaxed again.", "Under pressure: with 2% less and more volume (steps of 0.02 in ln V), and the shape and atoms relaxed, the pressure changes by +3.38 and −3.09 GPa, which is a bulk modulus of 162 GPa.", "The r²SCAN+U gap changes by +24 meV when squeezed and by −23 meV when stretched, so dE/d ln V is −1.16 eV and dE/dP is 7.1 meV per GPa.", "The least direct gap changes by +18 meV when squeezed and by −17 meV when stretched, so its dE/d ln V is −0.88 eV and its dE/dP is 5.5 meV per GPa.", "In our tests in r²SCAN, its moduli then differed from our DFT code's by 3 to 7%.", "To allow for noise, this repeat takes a kink 1.5 times as large as a first run would. It may leave a strained cell's shape less fully relaxed, and doesn't refine its search for the band edges."], "run_times": {"this_calculation": ["The learned potential PET-OMat, finite-difference Hessian to precondition DFT's relaxation, 4 runs (4 atoms): 8 to 10 s each on 4 vCPUs (Intel Xeon), summing to 36 s."]}}], "notes_on_the_results": {"notes": ["With 2% less and more volume (steps of 0.02 in ln V), and the shape and atoms relaxed, the pressure changes by +3.29 and −3.02 GPa, which is a bulk modulus of 158 GPa. Each 1% of volume changes a by 0.24% and c by 0.51%.", "The r²SCAN+U gap changes by +23 meV when squeezed and by −23 meV when stretched, so dE/d ln V is −1.14 eV and dE/dP is 7.2 meV per GPa.", "The least direct gap changes by +17 meV when squeezed and by −17 meV when stretched, so its dE/d ln V is −0.85 eV and its dE/dP is 5.4 meV per GPa.", "A slope of under 1 eV in the volume is within the method's error, so even its sign is unsure."]}, "run_times": {"this_property": ["Our DFT code, r²SCAN+U relaxation in a fixed cell, 5 runs (4 atoms, 1,323 k-points): from 6 s (1 step) to 8 s (3 steps) on 4 vCPUs (AMD EPYC), summing to 35 s.", "Our DFT code, r²SCAN+U single point with band energies, 3 runs (4 atoms, 1,323 k-points): from 6 s (bands at 93 k-points) to 6 s (bands at 73 k-points) on 4 vCPUs (AMD EPYC), summing to 18 s.", "Together these used 3.5 vCPU-minutes."]}}